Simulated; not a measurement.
{"formula": "MgZrAu2", "space_group": "P4/mmm", "property": "relaxed structure and formation energy", "method": {"name": "r²SCAN", "program": "our DFT code", "known_error": "On alloys and other crystals with few anions or none in our tests, it missed measured formation enthalpies by 0.05 eV per atom and volumes by 1.5% on average. Its competing phases and elements may have used any of our builds. Put on one zero, their energies agreed within 0.13 meV per atom in nine of ten, but about one magnetic run in fifty ended in another state."}, "notes": ["A learned potential took the relaxation's first steps, and DFT finished it. No distortion of lower symmetry was looked for, except any that an order of spins or orbitals brings, so the crystal may be unstable against one.", "The values with spin–orbit coupling rest on a further run, with no atom moved and the spins started along c. All the others leave it out. In our tests on six compounds, our DFT code and VASP differed by 0.01 eV per atom on average in the coupling's effect on the formation energy.", "The hull is built from a list of measured and predicted phases of these elements, in the same method. Most of those were relaxed by a learned potential and then loosely by DFT, which in a few left the potential's cell as it was.", "In our tests the cohesive energies of 22 transition metals missed by 0.4 eV per atom on average, and a compound carries its elements' errors in proportion.", "The states at the Fermi level are averaged over about 0.1 eV.", "The formation energy is relative to hcp Mg, ω-Zr (lower in r²SCAN than its usual form) and fcc Au.", "r²SCAN can give a metal moments that are too large, or that the real one lacks, and can choose the wrong order."], "caution": "Some of these results are doubtful; see the notes after them.", "values": {"formation_energy_eV_per_atom": -0.594, "energy_above_hull_meV_per_atom": 50, "cohesive_energy_eV_per_atom": 4.16, "band_gap_eV": 0.0, "states_at_fermi_level_per_eV_per_atom": 0.48, "unenhanced_sommerfeld_coefficient_mJ_per_K2_per_mol_of_atoms": 1.12, "density_g_per_cm3": 11.35, "volume_Å3_per_atom": 18.63, "magnetic_order": "ferromagnetic", "kind_of_order_is_decided_in_this_method": false, "net_moment_μB_per_formula_unit": 0.73, "formation_energy_with_spin_orbit_eV_per_atom": -0.616, "band_gap_with_spin_orbit_eV": 0.0, "states_at_fermi_level_with_spin_orbit_per_eV_per_atom": 0.47, "dimensions_of_bonding": 3, "is_polar": false, "nearest_neighbours_Å": {"Mg–Au": 2.84, "Zr–Au": 2.97}, "neighbours": {"Mg": "8 Au at 2.84 Å and 4 Mg at 3.21 Å", "Zr": "8 Au at 2.97 Å and 4 Zr at 3.21 Å", "Au": "4 Mg at 2.84 Å, 4 Zr at 2.97 Å and 4 Au at 3.21 Å"}, "shortest_distances_of_other_pairs_Å": {"Mg–Zr": 3.62}, "lowest_mixture_of_other_formulas": [{"formula": "Zr7Au10", "space_group": "Cmce", "share_of_atoms": 0.567, "formation_energy_eV_per_atom": -0.652, "structure_is_by_analogy": true}, {"formula": "Mg5Au3", "space_group": "I4/mcm", "share_of_atoms": 0.4, "formation_energy_eV_per_atom": -0.542, "structure_is_from": "Alexandria"}, {"formula": "ZrAu", "space_group": "P4/nmm", "share_of_atoms": 0.033, "formation_energy_eV_per_atom": -0.599, "structure_is_by_analogy": true}], "energy_above_that_mixture_meV_per_atom": 13}, "structure": {"cell": {"a": 3.209, "c": 7.237}, "sites": [["Mg", "1a", 0, 0, 0], ["Zr", "1b", 0, 0, 0.5], ["Au", "2h", 0.5, 0.5, 0.2361]], "relaxed_in": "r²SCAN", "before_relaxation": {"source": "a calculated one from the Open Quantum Materials Database", "space_group": "P4/mmm", "cell": {"a": 3.189, "c": 7.37}, "sites": [["Mg", "1a", 0, 0, 0], ["Zr", "1b", 0, 0, 0.5], ["Au", "2h", 0.5, 0.5, 0.2341]]}}, "notes_on_the_results": {"notes": ["The crystal lies 50 meV per atom above another structure of this formula, one from the Materials Project in space group Fm-3m. That structure has a formation energy of −0.644 eV per atom and 18.7 Å³ per atom, and is listed with 4 atoms in its primitive cell. On its own mesh of k-points, that structure's gap is zero in r²SCAN.", "The magnetic order is undecided, since the lowest states are too close to rank with confidence."]}, "run_times": {"relaxation_and_ground_state": ["The learned potential PET-MAD, first guess at the structure, which DFT may not use (4 atoms): 11 s on 4 vCPUs (AMD EPYC).", "Our DFT code, r²SCAN single point, 8 runs: from 5 s (4 atoms, 432 k-points, light settings) to 22 s (8 atoms, 216 k-points, spin-polarised, light settings) on 4 vCPUs (Intel Xeon), summing to 1.8 min.", "Our DFT code, r²SCAN single point, 4 runs (spin-polarised): from 16 s (16 atoms, 108 k-points, light settings) to 65 s (16 atoms, 768 k-points) on 16 vCPUs (Intel Xeon), summing to 2.1 min.", "Our DFT code, r²SCAN relaxation (4 atoms, 486 k-points, spin-polarised, 4 steps): 18 s on 4 vCPUs (Intel Xeon).", "Our DFT code, r²SCAN relaxation, 4 runs (spin-polarised, 5 steps): from 17 s (4 atoms, 2,700 k-points) to 2.1 min (16 atoms, 768 k-points) on 16 vCPUs, summing to 3.0 min.", "Our DFT code, r²SCAN single point, 2 runs (8 atoms, spin-polarised, light settings): 20 s (216 k-points) and 20 s (243 k-points) on 4 vCPUs (Intel Xeon).", "Our DFT code, r²SCAN single point with band energies (4 atoms, 3,072 k-points, bands at 270 k-points, spin-polarised): 14 s on 16 vCPUs (Intel Xeon).", "Our DFT code, r²SCAN single point with density of states (4 atoms, 2,000 k-points, spin-polarised): 39 s on 4 vCPUs (Intel Xeon).", "Our DFT code, r²SCAN+SOC single point with density of states (4 atoms, 2,000 k-points): 17 s on 16 vCPUs (Intel Xeon).", "Together these used 1.7 vCPU-hours."]}}